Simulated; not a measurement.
{"formula": "HfZrO4", "space_group": "P4/nbm", "property": "effective masses", "method": {"name": "r²SCAN without spin–orbit coupling or phonons, as the bare bands' conductivity masses, averaged over each edge's carriers at 300 K", "program": "The DFT code and BoltzTraP2 26.3.1", "known_error": "In our tests against HSE06 with spin–orbit coupling, r²SCAN's mean masses were 8% off for the electrons of 12 semiconductors and 13% off for the holes of nine, which were mostly too light."}, "notes": ["A carrier's mass is the harmonic mean over directions.", "The distance to the next band is the least at one k-point, among the states within 0.1 eV of the edge.", "Coordinates of k are in the reciprocal axes of the conventional cell.", "The remaining notes are on the crystal's structure and ground state.", "The gap in r²SCAN is typically 20 to 30% too narrow, by our tests."], "caution": "The crystal's structure or ground state is in some doubt; see the notes after the results.", "structure": {"origin_choice": 2, "cell": {"a": 5.111, "c": 5.081}, "sites": [["Hf", "2a", 0.25, 0.25, 0], ["Zr", "2d", 0.75, 0.25, 0.5], ["O", "8m", 0.0308, 0.9692, 0.243]], "relaxed_in": "r²SCAN", "starting_structure": "a calculated one from the Alexandria database"}, "values": {"electron_mass_mₑ": 0.91, "electron_masses_by_direction_mₑ": {"in the ab plane": 0.97, "along c": 0.81}, "electron_density_of_states_mass_mₑ": 0.89, "effective_density_of_conduction_states_at_300_K_per_cm3": 2.1e+19, "conduction_bottom_at": "Γ", "distance_to_the_next_conduction_band_eV": 0.61, "hole_mass_mₑ": 2.1, "hole_masses_by_direction_mₑ": {"in the ab plane": 2.2, "along c": 2.0}, "hole_density_of_states_mass_mₑ": 11, "effective_density_of_valence_states_at_300_K_per_cm3": 9.5e+20, "valence_top_at": "near k = (0.48, 0.05, 0.07)", "distance_to_the_next_valence_band_eV": 0.0}, "ground_state": {"method": "r²SCAN", "program": "dft", "energy_above_hull_meV_per_atom": 49, "magnetic_order": "none"}, "notes_on_the_results": {"notes": ["The remaining notes are on the crystal's structure and ground state.", "Another structure of this formula, one from the Materials Project in space group I4_1md, lies 11 meV per atom below the crystal."]}, "run_times": {"this_property": ["r²SCAN single point with band energies, 2 runs (12 atoms, 5×5×5 k-mesh): 8 s (bands at 50 k-points) and 9 s (bands at 1 k-point) on 4 vCPUs (AMD EPYC).", "r²SCAN single point with band energies, 5 runs (12 atoms, 5×5×5 k-mesh): from 7 s (bands at 255 k-points) to 13 s (bands at 250 k-points) on 16 vCPUs (AMD EPYC), summing to 47 s.", "BoltzTraP2, band interpolation and Boltzmann transport (12 atoms, 7 bands, 759 irreducible k-points): 34 s on 4 vCPUs (Intel Xeon).", "Together these used 16 vCPU-minutes."]}}